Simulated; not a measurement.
{"material": "amorphous As₁₈Ge₁₅Se₆₇", "nominal_atomic_percent": {"As": 18.0, "Ge": 15.0, "Se": 67.0}, "how_its_cells_were_made": "A learned potential (a NEP) cooled 6 melts of about 100 atoms (starting temperature 1200 K) at 0.7 K/ps, under 0.3 GPa, and another, PET-MAD, annealed them. VASP, in r²SCAN+rVV10 without spin, then relaxed each glass's atoms and volume at 0 K. The melts were cooled under a load, which was chosen to bring six trial glasses near their measured densities. So fast a quench leaves more disorder than a real glass has, and the composition may really crystallise or unmix.", "cell": "Number 6 of 6. One cell's values scatter about the glass's.", "atoms_in_the_cell": {"As": 18, "Ge": 15, "Se": 67}, "structure": {"method": "A learned potential's quench, last relaxed in r²SCAN+rVV10 by our DFT code.", "cubic_cell_side_angstrom": 14.436, "positions_angstrom": {"As": [[7.63, 10.52, 4.41], [13.37, 12.03, 13.13], [12.09, 5.99, 10.26], [8.92, 9.02, 0.63], [13.35, 11.53, 5.66], [1.28, 2.11, 7.84], [7.92, 14.23, 3.09], [5.48, 10.09, 14.36], [12.02, 13.1, 1.85], [2.5, 5.09, 4.21], [14.0, 2.27, 0.77], [14.07, 10.4, 2.12], [9.1, 14.32, 9.42], [12.66, 13.76, 10.32], [1.27, 9.99, 0.29], [4.37, 4.87, 10.19], [7.42, 8.26, 11.81], [4.49, 6.32, 5.14]], "Ge": [[12.71, 3.14, 7.72], [1.85, 13.64, 5.91], [10.16, 12.69, 5.34], [5.23, 0.44, 5.81], [2.22, 10.58, 7.4], [6.4, 2.52, 8.43], [6.96, 1.86, 0.36], [11.31, 6.13, 5.99], [4.1, 3.85, 13.66], [1.37, 5.97, 12.36], [13.07, 7.99, 3.96], [2.4, 7.89, 9.5], [9.5, 7.3, 9.08], [12.84, 5.12, 0.06], [6.84, 7.45, 2.91]], "Se": [[3.58, 3.47, 2.76], [9.28, 0.4, 4.98], [14.37, 11.07, 7.81], [9.78, 5.43, 10.55], [12.41, 11.41, 11.05], [11.88, 13.04, 6.91], [6.42, 14.09, 12.13], [9.46, 9.1, 12.7], [5.9, 13.34, 4.13], [11.72, 8.59, 5.76], [7.26, 2.08, 2.72], [10.68, 0.38, 11.18], [6.24, 4.88, 8.69], [4.48, 7.26, 10.44], [5.77, 4.59, 12.15], [10.7, 3.76, 5.28], [6.58, 2.36, 6.06], [7.64, 12.79, 10.69], [12.85, 5.56, 7.81], [3.5, 4.51, 6.3], [8.23, 2.06, 9.88], [10.72, 5.99, 0.82], [3.32, 11.18, 9.42], [8.8, 8.45, 3.79], [4.97, 8.94, 3.33], [5.33, 13.82, 7.95], [1.96, 3.65, 12.6], [11.23, 12.02, 14.29], [13.99, 2.46, 9.61], [2.44, 8.22, 7.15], [13.68, 6.83, 13.07], [7.53, 11.0, 0.81], [0.21, 4.49, 1.46], [6.44, 5.39, 4.02], [0.1, 13.26, 4.39], [1.1, 14.15, 8.11], [4.63, 1.62, 14.25], [13.84, 14.3, 12.36], [4.51, 1.24, 9.13], [0.96, 6.1, 9.99], [12.46, 8.65, 1.74], [10.39, 2.77, 7.36], [8.19, 3.69, 13.88], [8.77, 11.1, 6.43], [9.03, 6.53, 6.93], [5.85, 10.12, 11.99], [4.26, 5.13, 1.2], [12.38, 2.04, 2.58], [1.76, 9.88, 10.6], [0.71, 9.2, 3.96], [2.67, 11.59, 1.43], [3.27, 11.73, 5.64], [7.79, 8.86, 9.5], [9.52, 4.09, 1.44], [10.85, 0.72, 1.42], [12.56, 3.04, 13.41], [2.14, 7.85, 1.0], [3.01, 1.14, 5.18], [3.06, 7.42, 13.28], [5.78, 9.45, 5.49], [12.99, 5.68, 4.22], [4.2, 12.13, 14.17], [11.63, 8.25, 9.59], [10.7, 11.6, 3.28], [14.16, 2.52, 5.99], [7.22, 7.23, 0.57], [7.73, 14.15, 14.17]]}}, "density": {"method": "The volume that VASP's r²SCAN+rVV10 gave after the learned potential's quench.", "known_error": "It was about 4% under the measured density in 32 chalcogenide glasses and films.", "g_per_cm3": 4.27}, "thermal_conductivity": {"method": "Calculated by the harmonic theory of Allen and Feldman, in r²SCAN+rVV10 without spin, by our plane-wave PAW DFT code. That relaxed the cell's atoms again at its volume, to 0.003 eV/Å, and found its force constants by perturbation theory, at 300 eV and Γ. They were interpolated to 4×4×4 wavevectors, with the long-ranged forces of the Born charges. A mode's diffusivity sums its couplings to the others by the heat flux, and we gave that sum's delta function a Gaussian's standard deviation of 0.39 meV, which is four spacings of the lower half of the modes. The modes have Bose–Einstein statistics, and the structure is frozen at every temperature. Anharmonicity, the long free paths of sound waves, any electrons' heat and a film's interfaces are left out.", "known_error": "It usually reads low, and it failed its check on changes. For about 35 chalcogenide glasses and films at room temperature, it gave a median of about 0.75 of the measured value, and 0.6 to 1.15 for eight in ten. Most bulk selenides read about 0.7, as did Ge₂Sb₂Te₅, the best-measured film, while one laboratory's films and two Te-rich glasses mostly read high. It followed the changes among bulk Ge–Ga–Se glasses, but among like tellurides it did worse than assuming none. Other temperatures are unchecked, and many such glasses soften or crystallise below 600 K.", "at_300_k_w_per_m_k": 0.142, "along_x_y_and_z_at_300_k_w_per_m_k": [0.159, 0.135, 0.131], "by_temperature_w_per_m_k": {"100 K": 0.126, "150 K": 0.135, "200 K": 0.139, "250 K": 0.141, "300 K": 0.142, "400 K": 0.143, "500 K": 0.144, "600 K": 0.144}}, "dielectric_response": {"method": "Perturbation theory in r²SCAN+rVV10 by our DFT code, on one shifted k-point, with the ions' part from the harmonic modes at Γ. One soft mode can dominate that part in a cell.", "known_error": "These weren't checked against measurements, and defect levels in a quenched cell's gap can inflate them. In 99 chalcogenide cells the electronic constant was a median 6% above that of a method in VASP, and the static one 9%.", "electronic_dielectric_constant": 6.82, "static_dielectric_constant": 8.89, "mean_born_charges_e": {"As": 1.53, "Ge": 2.48, "Se": -0.96}}, "run_times": ["r²SCAN+rVV10 relaxation, perturbation theory with a field and Allen–Feldman sums in our DFT code (100 atoms): 1,110 s on 16 vCPUs (AMD EPYC)."]}